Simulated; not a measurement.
{"formula": "PtAgBi6", "space_group": "R-3", "property": "relaxed structure and formation energy", "method": {"name": "r²SCAN+rVV10", "program": "dft"}, "notes": ["The values with spin–orbit coupling rest on a further run, with no atom moved. All the others leave it out. In our tests on four compounds of Pb, formation energies lay 0.12 eV per atom below measured enthalpies on average without the coupling, and 0.03 below with it.", "The hull is built from a list of measured and predicted phases of these elements, in the same method. Most of those were relaxed by a learned potential and then loosely by DFT, which in a few left the potential's cell as it was.", "In our tests the cohesive energies of 22 transition metals missed by 0.4 eV per atom on average, and a compound carries its elements' errors in proportion.", "Without spin–orbit coupling, which lowers free atoms of Tl, Pb, Bi and Po, the cohesive energy is too high.", "The states at the Fermi level are averaged over about 0.1 eV.", "The formation energy is relative to fcc Pt, fcc Ag and rhombohedral Bi.", "Our list of phases has no other structure of this formula, so none was compared."], "structure": {"cell": {"a": 6.995, "c": 16.039}, "sites": [["Pt", "3a", 0, 0, 0], ["Ag", "3b", 0, 0, 0.5], ["Bi", "18f", 0.023, 0.2981, 0.753]], "relaxed_in": "r²SCAN+rVV10", "before_relaxation": {"source": "a calculated one from the Alexandria database", "space_group": "R-3", "cell": {"a": 7.174, "c": 15.702}, "sites": [["Pt", "3a", 0, 0, 0], ["Ag", "3b", 0, 0, 0.5], ["Bi", "18f", 0.0178, 0.2944, 0.7502]]}}, "values": {"formation_energy_eV_per_atom": 0.019, "energy_above_hull_meV_per_atom": 122, "cohesive_energy_eV_per_atom": 3.05, "band_gap_eV": 0.0, "states_at_fermi_level_per_eV_per_atom": 0.43, "unenhanced_sommerfeld_coefficient_mJ_per_K2_per_mol_of_atoms": 1.02, "density_g_per_cm3": 11.41, "volume_Å3_per_atom": 28.32, "magnetic_order": "none", "formation_energy_with_spin_orbit_eV_per_atom": 0.05, "band_gap_with_spin_orbit_eV": 0.0, "states_at_fermi_level_with_spin_orbit_per_eV_per_atom": 0.57, "dimensions_of_bonding": 3, "is_polar": false, "nearest_neighbours_Å": {"Pt–Bi": 2.77, "Ag–Bi": 2.92}, "neighbours": {"Pt": "6 Bi at 2.77 Å [octahedron, angles 83 to 97°]", "Ag": "6 Bi at 2.92 Å [octahedron, angles 78 to 102°]", "Bi": "1 Pt at 2.77 Å, 1 Ag at 2.92 Å and 1 Bi at 3.15 Å"}, "lowest_mixture_of_other_formulas": [{"formula": "Bi", "share_of_atoms": 0.5}, {"formula": "PtBi2", "space_group": "Pbca", "share_of_atoms": 0.375, "formation_energy_eV_per_atom": -0.274, "structure_is_from": "the Materials Project"}, {"formula": "Ag", "share_of_atoms": 0.125}], "energy_above_that_mixture_meV_per_atom": 122}, "notes_on_the_results": {"notes": ["DFT reaches this structure both by itself and after a learned potential has taken the relaxation's first steps. No distortion of lower symmetry was looked for, except any that an order of spins or orbitals brings, so the crystal may be unstable against one.", "No moments survive from a start with parallel spins."], "on_the_method": {"known_error": "On compounds with a large volume per atom in our tests, it missed measured formation enthalpies by 0.06 eV per atom and volumes by 1.7% on average. Its competing phases and elements may have used any of our builds. Put on one zero, their energies agreed within 0.13 meV per atom in nine of ten, but about one magnetic run in fifty ended in another state."}}, "run_times": {"relaxation_and_ground_state": ["The learned potential PET-MAD, first guess at the structure, which DFT may not use (8 atoms): 14 s on 4 vCPUs (AMD EPYC).", "r²SCAN+rVV10 single point, 3 runs (8 atoms): from 6 s to 10 s (both of those: 50 k-points, spin-polarised) on 4 vCPUs (AMD EPYC), summing to 25 s.", "r²SCAN+rVV10 single point, 2 runs (8 atoms): 8 s (162 k-points, spin-polarised, light settings) and 9 s (448 k-points) on 16 vCPUs (AMD EPYC).", "r²SCAN+rVV10 relaxation, 3 runs (8 atoms): from 10 s (162 k-points, 5 steps) to 17 s (448 k-points, 7 steps) on 16 vCPUs (AMD EPYC), summing to 39 s.", "r²SCAN+rVV10 relaxation (8 atoms, 4×4×4 k-mesh, 5 steps): 14 s on 4 vCPUs (AMD EPYC).", "r²SCAN+rVV10 single point with band energies (8 atoms, 6×6×6 k-mesh, bands at 172 k-points): 7 s on 16 vCPUs (AMD EPYC).", "r²SCAN+rVV10 single point with density of states (8 atoms, 98 k-points, 784-point k-mesh for the density of states): 8 s on 16 vCPUs (AMD EPYC).", "r²SCAN+rVV10+SOC single point with density of states (8 atoms, 98 k-points, 784-point k-mesh for the density of states): 26 s on 16 vCPUs (AMD EPYC).", "Together these used 29 vCPU-minutes."]}}